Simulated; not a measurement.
{"formula": "W3MoSe4S4", "space_group": "P3m1", "property": "band gap", "method": {"name": "HSE06, without phonons or spin–orbit coupling, but for the values that name the coupling", "program": "dft", "known_error": "In our tests on 27 semiconductors to which it gave under 1 eV, HSE06 missed the measured gap by 0.2 eV on average."}, "notes": ["The change that spin–orbit coupling makes to the gap is from HSE06 made self-consistent with it.", "In our tests on 16 gaps under 4 eV, HSE06 with the coupling was 0.2 eV narrower than measured on average, and it can be 1 eV narrower in an ionic crystal."], "caution": "The crystal's structure or ground state is in some doubt; see the notes after the results.", "values": {"band_gap_eV": 0.84, "gap_type": "indirect, but nearly direct", "valence_top_at": "Γ", "conduction_bottom_at": "K", "least_direct_gap_eV": 0.85, "least_direct_gap_at": "K", "band_gap_with_spin_orbit_eV": 0.61, "gap_type_with_spin_orbit": "direct, or nearly so", "least_direct_gap_with_spin_orbit_eV": 0.61}, "structure": {"cell": {"a": 3.234, "c": 25.621}, "sites": [["W", "1a", 0, 0, 0], ["W", "1a", 0, 0, 0.4908], ["W", "1b", "1/3", "2/3", 0.741], ["Mo", "1b", "1/3", "2/3", 0.2495], ["Se", "1a", 0, 0, 0.6751], ["Se", "1a", 0, 0, 0.807], ["Se", "1b", "1/3", "2/3", 0.0659], ["Se", "1b", "1/3", "2/3", 0.934], ["S", "1a", 0, 0, 0.1895], ["S", "1a", 0, 0, 0.3094], ["S", "1b", "1/3", "2/3", 0.4306], ["S", "1b", "1/3", "2/3", 0.551]], "relaxed_in": "r²SCAN+rVV10", "starting_structure": "a calculated one from the Alexandria database"}, "ground_state": {"method": "r²SCAN+rVV10", "program": "dft", "energy_above_hull_meV_per_atom": 29, "band_gap_eV": 0.55, "band_gap_with_spin_orbit_eV": 0.43, "magnetic_order": "none"}, "notes_on_the_results": {"notes": ["The remaining notes are on the crystal's structure and ground state.", "The crystal's relaxation moved far from the starting structure.", "Another structure of this formula, one from the Materials Project in space group P3m1 too but with its atoms arranged differently, lies 15 meV per atom below the crystal."]}, "run_times": {"this_property": ["HSE06 single point with band energies, 2 runs (12 atoms): 18 s (25 k-points, bands at 1 k-point) and 84 s (144 k-points, bands at 3 k-points) on 16 vCPUs (AMD EPYC).", "HSE06 single point (12 atoms, 144 k-points): 37 s on 16 vCPUs (AMD EPYC).", "HSE06+SOC single point with band energies (12 atoms, 25 k-points, bands at 1 k-point): 2.1 min on 16 vCPUs (AMD EPYC).", "Together these used 70 vCPU-minutes."]}}